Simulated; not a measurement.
{"formula": "RhRuTaO6", "space_group": "P4_2nm", "property": "Mössbauer parameters", "of": {"nucleus": "99Ru"}, "method": {"name": "r²SCAN", "program": "dft", "known_error": "In our tests its isomer shifts missed 11 measured ones by 0.06 mm/s on average, of a range of 1.9."}, "notes": ["The parameters are for atoms at rest. Velocities are for the γ ray of 89.4 keV. The coupling is eQVzz, for the excited level's tabulated quadrupole moment Q of +231 mb (Stone, IAEA, INDC(NDS)-0833, 2021).", "The hyperfine field rests on the calculated magnetic order, leaves out its orbital and dipolar parts, which can be as large, and isn't given as a value. In our tests on two oxides, with parallel spins, it was 0.9 and 2.9 times the measured one.", "The isomer shift is against Ru metal, from the density at the nucleus by a straight line that is fitted to the measured shifts of 11 sites. Four of those are complex ions, which we calculated in salts of our own choice. We haven't compared this nucleus's calculated couplings with measured ones.", "Spin–orbit coupling is left out, which can move the gradients at and beside Ta. In our tests it moved some heavy elements' by next to nothing, and Bi's in Bi₂Se₃ by over half.", "The gradients are those of the magnetic state, whose order, uneven filling of the orbitals or slight distortion can give a site a gradient or an asymmetry that the structure's symmetry forbids.", "The gradient at Ru depends on how its open d shell is filled, which spin–orbit coupling, left out here, can change. In our tests on four salts of Fe with nearly degenerate d orbitals, the splittings were mostly 1.6 to 3 times too large.", "The remaining notes are on the crystal's structure and ground state.", "The magnetic orders were compared without spin–orbit coupling, which is strong on Ru, and can change which is lowest.", "r²SCAN can choose the wrong magnetic order, or give one to a crystal that really has none."], "caution": "The crystal's structure or ground state is in some doubt; see the notes after the results.", "structure": {"cell": {"a": 4.651, "c": 9.143}, "sites": [["Rh", "2a", 0, 0, 0], ["Ru", "2a", 0, 0, 0.3379], ["Ta", "2a", 0, 0, 0.6671], ["O", "4c", 0.1949, 0.1949, 0.1704], ["O", "4c", 0.1977, 0.1977, 0.5067], ["O", "4c", 0.202, 0.202, 0.83]], "relaxed_in": "r²SCAN", "starting_structure": "a calculated one from the Alexandria database"}, "values": {"sites": {"Ru": {"isomer_shift_mm_per_s": -0.31, "quadrupole_coupling_mm_per_s": 1.01, "Vzz_1e21_V_per_m2": 13.0, "asymmetry": 0.21, "Vzz_axis": "at right angles to c (towards a neighbouring O)", "contact_hyperfine_field_T": null}}}, "ground_state": {"method": "r²SCAN", "program": "dft", "energy_above_hull_meV_per_atom": 25, "magnetic_order": "antiferromagnetic"}, "notes_on_the_results": {"notes": ["At Ru the calculation gives a contact hyperfine field of size 32.0 T.", "By Löwdin's projections, Ru's d orbitals hold 6.22 electrons, and dxy + dx²−y² − (dxz + dyz)/2 − dz² is +0.50, with z along the axis of Vzz. These counts move charge from anions to cations, so they compare only between sites with like neighbours, and to about 0.03 electron. A positive imbalance makes Vzz more positive, but uneven p orbitals, which aren't counted, often outweigh it.", "The remaining notes are on the crystal's structure and ground state.", "Without a U, the gap in r²SCAN of a compound with moments on an open d shell can be several times too narrow."]}, "run_times": {"this_property": ["r²SCAN single point with electric field gradients (36 atoms, 243 k-points, spin-polarised): 45 s on 16 vCPUs (AMD EPYC).", "r²SCAN single point (36 atoms, 243 k-points, spin-polarised): 57 s on 16 vCPUs (AMD EPYC).", "Together these used 27 vCPU-minutes."]}}